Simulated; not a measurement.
{"formula": "Rb3YPu2O9", "space_group": "P3m1", "property": "band gap", "method": {"name": "HSE06, without phonons or spin–orbit coupling", "program": "dft", "known_error": "We have no test on such magnets, and in our tests on four magnetic dioxides of actinides HSE06 missed the measured gap by 0.3 eV on average."}, "notes": ["The least direct gap is taken within one spin.", "Spin–orbit coupling, which is left out, splits a partly filled f shell, and may change this gap markedly.", "The remaining notes are on the crystal's structure and ground state.", "A partly filled 5f shell has several states in r²SCAN, and a calculation can end in one that is up to 0.1 eV per atom above the lowest, with another gap and another ranking of the magnetic orders. An order of the 5f electrons can distort a crystal far more here than it really does: in our tests it strained a cubic one by 3.5%.", "r²SCAN puts the filled 5f levels of plutonium too high and the empty ones too low, so the real gap may be much wider than r²SCAN's, as it was by 1.5 to 2 eV in our tests of three dioxides.", "r²SCAN can choose the wrong magnetic order, or give one to a crystal that really has none."], "caution": "The crystal's structure or ground state is in some doubt; see the notes after the results.", "structure": {"cell": {"a": 6.08, "c": 7.449}, "sites": [["Rb", "1a", 0, 0, 0], ["Rb", "1b", "1/3", "2/3", 0.3355], ["Rb", "1c", "2/3", "1/3", 0.664], ["Y", "1a", 0, 0, 0.4951], ["Pu", "1b", "1/3", "2/3", 0.8342], ["Pu", "1c", "2/3", "1/3", 0.1706], ["O", "3d", 0.1783, 0.8217, 0.6809], ["O", "3d", 0.4918, 0.5082, 0.991], ["O", "3d", 0.8269, 0.1731, 0.3247]], "relaxed_in": "r²SCAN", "starting_structure": "a calculated one from the Alexandria database"}, "values": {"band_gap_eV": 2.46, "gap_type": "between opposite spins", "valence_top_at": "M", "conduction_bottom_at": "A", "least_direct_gap_eV": 2.81, "least_direct_gap_at": "K", "band_gap_with_spin_orbit_eV": null}, "ground_state": {"method": "r²SCAN", "program": "dft", "energy_above_hull_meV_per_atom": 51, "band_gap_eV": 0.98, "band_gap_with_spin_orbit_eV": 0.68, "magnetic_order": "ferrimagnetic"}, "notes_on_the_results": {"notes": ["The valence top is in the majority spin, and the conduction bottom in the other.", "HSE06 with spin–orbit coupling isn't set up here for magnets. The change that the coupling makes in r²SCAN would leave a gap of 2.16 eV, but what it does to this partly filled shell there needn't hold in HSE06.", "The remaining notes are on the crystal's structure and ground state.", "The crystal's relaxation began in space group P-3m1 with 15 atoms in the primitive cell, and didn't keep that symmetry.", "The ground state's moments on plutonium are the spins alone, without the orbital moments that spin–orbit coupling brings. The real moments on plutonium, and their order, may be quite different, or they may vanish.", "Against the structure on which the magnetic orders were first compared, the lowest one's relaxation shifts atoms by up to 0.11 Å."]}, "run_times": {"this_property": ["HSE06 single point with band energies, 2 runs (15 atoms, 36 k-points, bands at 3 k-points, spin-polarised): 2.6 to 5.6 min each on 16 vCPUs (Intel Xeon).", "PBEsol+U single point, 2 runs (15 atoms, 18 k-points, spin-polarised): 15 to 23 s each on 4 vCPUs (Intel Xeon).", "PBEsol+U search for the lowest filling of the orbitals (15 atoms, 18 k-points, spin-polarised, light settings): 2.7 min on 4 vCPUs (Intel Xeon).", "Together these used 2.4 vCPU-hours."]}}